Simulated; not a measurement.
{"formula": "CoNiRhIr", "space_group": "R3m", "property": "plasma frequency and Fermi velocity", "method": {"name": "r²SCAN", "program": "The DFT code and BoltzTraP2 26.3.1", "known_error": "In our tests on 28 metals, its plasma frequencies missed the measured ones by 13% in the median and were mostly too high, most of all in the magnets Fe and FeSn, at 1.7 and 2.6 times the measured."}, "notes": ["BoltzTraP2 interpolated the bands from 1500 irreducible k-points. The sums over the Fermi surface are at 300 K, without spin–orbit coupling. The plasma frequency is Drude's, unscreened. All electrons are taken to have one mean free path λ, which isn't calculated. Correlations that make electrons heavier are left out.", "These are the figures of the magnetic order that is given, and can change much with that order.", "The remaining notes are on the crystal's structure and ground state.", "r²SCAN puts the magnetic metals Cr, Fe and Co too low in energy beside many of their compounds, so one that has been made can seem unstable, most of all where that element is among its competing phases.", "r²SCAN can give a metal moments that are too large, or that the real one lacks, and can choose the wrong order."], "values": {"plasma_frequency_eV": 5.4, "rms_fermi_velocity_1e5_m_per_s": 4.17, "resistivity_times_mean_free_path_1e-16_ohm_m2": 7.55, "lowest_plasma_frequency_eV": 2.7, "highest_plasma_frequency_eV": 6.33, "resistivity_times_mean_free_path_along_best_axis_1e-16_ohm_m2": 5.58, "resistivity_times_mean_free_path_along_worst_axis_1e-16_ohm_m2": 25.7}, "structure": {"cell": {"a": 2.642, "c": 25.021}, "sites": [["Co", "3a", 0, 0, 0], ["Ni", "3a", 0, 0, 0.2566], ["Rh", "3a", 0, 0, 0.84], ["Ir", "3a", 0, 0, 0.416]], "relaxed_in": "r²SCAN", "starting_structure": "a calculated one from the Alexandria database"}, "ground_state": {"method": "r²SCAN", "program": "dft", "energy_above_hull_meV_per_atom": 77, "magnetic_order": "antiferromagnetic"}, "notes_on_the_results": {"notes": ["The plasma frequency is 6.33 eV in the ab plane and 2.70 along c, with a root mean square of 5.40. On their own k-mesh, these sums have 0.81 states per eV and atom at the Fermi level.", "The resistivity times λ is 5.58 × 10⁻¹⁶ Ω m² in the ab plane and 25.7 along c, with a harmonic mean of 7.55."]}, "run_times": {"this_property": ["r²SCAN single point with band energies, 11 runs (8 atoms, 961 k-points, spin-polarised): from 21 s to 49 s (both of those: bands at 375 k-points) on 16 vCPUs, summing to 5.9 min.", "BoltzTraP2, band interpolation and Boltzmann transport, 4 runs (8 atoms, 32 bands): from 25 s (256 irreducible k-points) to 54 s (1,500 irreducible k-points) on 4 vCPUs (AMD EPYC), summing to 2.4 min.", "Together these used 1.7 vCPU-hours."]}}